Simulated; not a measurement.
{"formula": "YAgSiS4", "space_group": "P2_1/m", "property": "band gap under pressure", "method": {"name": "r²SCAN, from cells of slightly less and more volume with the shape and atoms relaxed, at 0 K", "program": "dft", "known_error": "In our tests of r²SCAN on nine mostly stiff crystals without moments, the gap's dE/d ln V was on average 1.0 eV from the measured one and its dE/dP 7 meV per GPa, though a soft crystal's error per GPa can be many times that."}, "notes": ["The remaining notes are on the crystal's structure and ground state.", "r²SCAN puts Cu's and Ag's filled d levels too high, so such a compound's gap is typically 0.6 to 1.1 eV too narrow, and can close."], "caution": "Some of these results are doubtful; see the notes after them.", "values": {"gap_slope_with_pressure_meV_per_GPa": -49.9, "gap_slope_with_log_volume_eV": 1.4, "least_direct_gap_slope_with_log_volume_eV": 1.21, "hydrostatic_bulk_modulus_GPa": 28.1}, "structure": {"cell": {"a": 6.409, "b": 6.636, "c": 7.487, "beta": 96.02}, "sites": [["Ag", "2e", 0.1518, 0.25, 0.0191], ["Y", "2e", 0.2245, 0.25, 0.5571], ["Si", "2e", 0.7217, 0.25, 0.6896], ["S", "2e", 0.49, 0.25, 0.8631], ["S", "2e", 0.6001, 0.25, 0.4172], ["S", "4f", 0.06, 0.5043, 0.2685]], "relaxed_in": "r²SCAN", "starting_structure": "a calculated one from the Alexandria database"}, "ground_state": {"method": "r²SCAN", "program": "dft", "energy_above_hull_meV_per_atom": 56, "band_gap_eV": 2.27, "magnetic_order": "none"}, "notes_on_the_results": {"notes": ["With 2% less and more volume (steps of 0.02 in ln V), and the shape and atoms relaxed, the pressure changes by +0.54 and −0.58 GPa, which is a bulk modulus of 28.1 GPa. Each 1% of volume changes a by 0.15%, b by 0.25% and c by 0.48%, and the angles too.", "The r²SCAN gap changes by −26 meV when squeezed and by +30 meV when stretched, so dE/d ln V is 1.40 eV and dE/dP is −49.9 meV per GPa.", "The least direct gap changes by −22 meV when squeezed and by +26 meV when stretched, so its dE/d ln V is 1.21 eV and its dE/dP is −43.2 meV per GPa.", "Its elastic constants didn't settle whether the structure is mechanically stable, and these results are for it with its symmetry kept."]}, "run_times": {"this_property": ["r²SCAN relaxation in a fixed cell, 9 runs (14 atoms, 120 k-points): from 9 s (3 steps) to 23 s (6 steps) on 16 vCPUs (AMD EPYC), summing to 2.6 min.", "r²SCAN single point with band energies, 3 runs (14 atoms, 36 k-points, bands at 49 k-points): 6 to 9 s each on 16 vCPUs (AMD EPYC), summing to 23 s.", "Together these used 48 vCPU-minutes."]}}